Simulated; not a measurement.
{"formula": "Ca3MnAl3Si2", "space_group": "P-62m", "property": "orbital make-up of the electronic states", "method": {"name": "r²SCAN, with Löwdin's projections of the states", "program": "our DFT code", "known_error": "In our tests on 61 crystals, our DFT code and VASP agreed within 0.05 eV on a centre and 1 point on a share nine times in ten, but another choice of orbitals often changes a share by 10 to 60% of itself, and typically moves a centre by 0.1 eV, or by 0.3 for an early metal's d and 0.7 for a metal's p."}, "notes": ["Our DFT code projects the states on free atoms' orbitals, made orthogonal by Löwdin's method, and our own script averages over energy, so counts and shares are approximate.", "A shell's centre is the mean energy of the middle 80% of its filled states, over all its element's atoms, and its marks are the means around their 10% and 90% points. Its count includes its share of the bonds, so a formally empty shell has one too.", "Energies are from the Fermi level, and states are counted down to −12 eV, or −17 for Al 3p and Si 3p. A shell may have gaps between its marks, so its centre is a mean and needn't be a level. Weight in a distant band can pull a mark far out, and the centre too.", "Densities of states are of both spins, and are converged to about 5%, except beside narrow peaks and in dips. Those at the Fermi level are averaged over about 0.1 eV, so beside a steep edge they take in its tail.", "The rest of the states lies in shells that aren't named, such as most elements' outer s, or in no orbital, as between the atoms. Most metals' empty p shells aren't projected on, so their neighbours' counts and shares take in part of that weight.", "The empty d shell of Ca is projected on for the shares, and not for the counts.", "The d shell of Ca is wide enough to take in part of the neighbours' states, so its weight at the Fermi level can be too high.", "The remaining notes are on the crystal's structure and ground state.", "r²SCAN can give a metal moments that are too large, or that the real one lacks, and can choose the wrong order."], "values": {"filled_shells": {"Mn 3d": {"electrons_per_atom": 5.6, "centre_eV": -3.06, "lower_mark_eV": -3.8, "upper_mark_eV": -1.0}, "Al 3p": {"electrons_per_atom": 2.6, "centre_eV": -2.68, "lower_mark_eV": -7.0, "upper_mark_eV": -0.6}, "Si 3p": {"electrons_per_atom": 3.6, "centre_eV": -2.13, "lower_mark_eV": -4.9, "upper_mark_eV": -0.6}}, "states_at_the_fermi_level_per_eV_per_atom": 0.28, "mean_states_per_eV_per_atom_in_ranges_from_the_fermi_level": {"−1.5 to 0 eV": 0.56, "−0.3 to 0 eV": 0.35, "0 to 0.3 eV": 0.29, "0 to 1.5 eV": 0.4}, "shares_at_the_fermi_level_percent": {"Si 3p": 25, "Mn 3d": 24, "Ca 3d": 21, "Al 3p": 20, "the rest": 11}, "states_at_the_fermi_level_per_eV_per_atom_of_its_element": {"Ca 3d": 0.18, "Mn 3d": 0.61, "Al 3p": 0.17, "Si 3p": 0.32}}, "structure": {"cell": {"a": 6.946, "c": 4.415}, "sites": [["Ca", "3f", 0.4276, 0, 0], ["Mn", "1a", 0, 0, 0], ["Al", "3g", 0.7575, 0, 0.5], ["Si", "2d", "1/3", "2/3", 0.5]], "relaxed_in": "r²SCAN", "starting_structure": "a calculated one from the Alexandria database"}, "ground_state": {"method": "r²SCAN", "program": "our DFT code", "energy_above_hull_meV_per_atom": 66, "magnetic_order": "ferromagnetic"}, "notes_on_the_results": {"notes": ["Within 1.5 eV of the Fermi level the density of states, per eV and atom and averaged over about 0.1 eV, is highest (0.80) at +1.15 eV. It stays above half of that from +0.78 to +1.38 eV. Within 1.5 eV of the Fermi level it is lowest (0.19) at +0.50 eV."]}, "run_times": {"this_property": ["Our DFT code, r²SCAN single point with density of states, 2 runs (9 atoms, 288 k-points, 1,815-point k-mesh for the density of states, spin-polarised): 32 s each on 16 vCPUs (AMD EPYC).", "Of these, the runs added for the analysis of the shells (methods run: r²SCAN) used 8.5 vCPU-minutes.", "Of these, the runs added for the analysis of the Fermi level (methods run: r²SCAN) used 8.5 vCPU-minutes.", "A calculation may also rest on runs that weren't added for it."]}}